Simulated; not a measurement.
{"material": "amorphous Hf₇₈Sc₁₄Ta₈ oxide", "family": "amorphous high-κ oxides", "design": {"base": "Hf", "second": "Sc", "second_percent": 14, "third": "Ta", "third_percent": 8, "fourth": null, "fourth_percent": 0, "nitrogen": 0}, "nominal_atomic_percent": {"Hf": 26.26, "O": 66.33, "Sc": 4.71, "Ta": 2.69}, "method": "One cell of this glass, which learned potentials quenched from the melt and DFT then relaxed. One cell's values scatter about the glass's. Springs kept the hot anions from pairing. So fast a quench leaves more disorder than a real glass has, and the composition may really crystallise or unmix. VASP then calculated the cells in r²SCAN+rVV10 at one k-point, without spin. A cell counts as relaxed if no force is over 0.15 eV/Å. A learned potential proposes how the ions follow a strain or a field, and directions in which it slides are pinned. That can leave one cell's modulus a fifth too high. The moduli are Voigt's averages, an upper bound. Neighbours are counted within 1.32 times the cation's usual distance to its three nearest anions, and their means are over the cations. The mean bond length averages each kind of bond's median. The formation energy is from the elements' crystals and molecules, whose runs had their own cutoff and k-meshes, with no correction. The electrons' responses are plain r²SCAN's. The spectrum is of independent electrons on a finer mesh, with the empty bands raised by HSE06's shift. Tauc's line is fitted where α is 30,000 to 200,000 per cm, and no gap is given where it ends well below the cells' lowest transitions. The index is at 633 nm, from ε∞ in a finite field, with that spectrum's dispersion.", "check_against_measurements": {"summary": "Against measurements on dense films and bulk glasses of oxides and oxynitrides, this method's mean error, and its root-mean-square error in a change, were: density 1% low and 5% (45 cases); Young's modulus 18% low and 21% (29 cases); index 1% high and 3% (34 cases); dielectric constant κ 3% low and 37% (76 cases); Tauc gap 13% low and 23% (31 cases, and 1 with no value). Over amorphous materials of all sorts, they were 1% high and 2% for 50 bond lengths, and 1% high and 13% for 53 coordination numbers. No formation energy or thermal conductivity was compared.", "properties": {"density": {"bar": "met", "least_change_taken_as_resolved": "12%"}, "Young's modulus": {"bar": "missed, with an error in a change of 21% (23% among films), against a bar of 11% and 64% for predicting no change", "least_change_taken_as_resolved": "26%"}, "refractive index": {"bar": "missed, with an error in a change of 4.1% among films, against a bar of 3.5% and 19% for predicting no change", "least_change_taken_as_resolved": "7%"}, "dielectric constant κ": {"bar": "missed, with an error in a change of 37% (45% among films), against a bar of 15% and 90% for predicting no change", "least_change_taken_as_resolved": "57%"}, "Tauc gap": {"bar": "missed, with an error in a change of 23%, against a bar of 9% and 39% for predicting no change", "least_change_taken_as_resolved": "26%"}, "mean bond length": {"bar": "missed, with an error in a change of 2.7% among films, against a bar of 2% and 22% for predicting no change", "least_change_taken_as_resolved": "4%"}, "mean coordination number": {"bar": "missed, with an error in a change of 13% (15% among films), against a bar of 10% and 69% for predicting no change", "least_change_taken_as_resolved": "17%"}}}, "atoms_in_the_cell": {"Hf": 27, "O": 65, "Sc": 4, "Ta": 2}, "density_g_per_cm3": 8.667, "youngs_modulus_gpa": 131.94, "mean_coordination": 6.152, "mean_bond_length_angstrom": 2.098, "formation_energy_ev_per_atom": -3.678, "bulk_modulus_gpa": 135.484, "shear_modulus_gpa": 49.316, "failures": [], "structure_from_the_learned_potential": {"cubic_cell_side_angstrom": 10.717, "positions_angstrom": {"Hf": [[4.255, 7.779, 8.243], [3.808, 0.241, 6.485], [5.57, 8.922, 3.865], [4.072, 5.83, 5.566], [5.029, 2.77, 0.636], [5.638, 2.978, 6.371], [1.946, 2.083, 1.013], [6.076, 0.37, 9.209], [8.685, 1.467, 6.229], [1.973, 9.844, 9.708], [2.837, 2.562, 4.244], [9.711, 4.55, 1.506], [10.585, 0.223, 2.981], [3.523, 4.521, 8.565], [2.42, 8.568, 3.866], [2.845, 6.9, 0.271], [7.78, 9.711, 1.038], [9.089, 6.495, 8.35], [6.672, 8.701, 6.724], [1.738, 5.51, 2.988], [7.455, 3.794, 9.017], [9.627, 1.387, 10.412], [0.115, 4.516, 6.096], [10.146, 7.646, 0.807], [9.524, 9.822, 8.333], [0.365, 4.303, 9.405], [7.582, 6.063, 4.96]], "O": [[7.548, 2.719, 7.323], [1.971, 5.447, 9.774], [6.143, 9.388, 10.601], [0.043, 1.371, 1.29], [1.46, 3.783, 7.728], [8.396, 0.949, 1.584], [10.315, 2.586, 6.07], [7.892, 10.347, 7.107], [5.729, 4.657, 0.933], [6.778, 5.753, 3.13], [7.202, 8.067, 4.698], [3.107, 6.225, 7.319], [5.108, 7.414, 6.398], [3.551, 2.554, 2.131], [8.018, 7.686, 0.929], [9.434, 4.424, 8.12], [5.543, 4.092, 8.346], [2.468, 0.417, 8.201], [5.545, 10.015, 5.466], [4.837, 0.815, 10.659], [10.076, 5.776, 10.521], [7.581, 5.717, 9.52], [9.778, 1.183, 8.073], [8.615, 3.511, 2.795], [6.407, 9.986, 2.43], [10.415, 6.232, 2.365], [2.053, 7.405, 2.22], [3.389, 3.16, 10.194], [1.544, 1.451, 3.161], [3.798, 3.947, 6.473], [9.169, 3.397, 10.527], [2.341, 8.418, 8.296], [2.167, 1.446, 5.866], [3.658, 8.715, 10.347], [5.177, 1.437, 7.637], [6.399, 7.872, 8.591], [2.89, 9.202, 5.757], [4.969, 9.745, 7.931], [6.71, 2.282, 10.067], [6.071, 4.961, 5.659], [9.089, 0.791, 4.213], [8.12, 0.002, 9.873], [4.493, 7.139, 3.882], [0.723, 9.466, 3.892], [1.382, 4.116, 4.535], [3.83, 4.677, 3.802], [9.794, 9.446, 1.698], [7.148, 2.193, 4.973], [6.068, 2.219, 2.338], [0.773, 2.38, 9.839], [9.328, 5.203, 5.051], [0.178, 6.263, 7.317], [8.086, 7.097, 6.779], [10.686, 9.172, 6.969], [4.969, 7.271, 1.346], [9.392, 8.128, 9.452], [2.484, 0.176, 0.651], [3.166, 5.331, 1.549], [4.399, 6.263, 9.613], [2.008, 6.698, 4.822], [0.058, 10.43, 9.83], [3.835, 9.656, 2.976], [0.849, 3.972, 1.646], [4.501, 1.771, 5.089], [1.157, 8.061, 10.646]], "Sc": [[6.39, 7.122, 10.43], [1.394, 7.819, 6.706], [4.458, 9.915, 1.048], [1.083, 1.744, 7.535]], "Ta": [[7.681, 1.963, 3.109], [5.038, 5.679, 2.396]]}}, "structure_relaxed_by_dft": {"cubic_cell_side_angstrom": 10.704, "positions_angstrom": {"Hf": [[4.241, 7.776, 8.226], [3.812, 0.245, 6.474], [5.575, 8.921, 3.859], [4.067, 5.827, 5.558], [5.02, 2.757, 0.625], [5.637, 2.978, 6.357], [1.936, 2.087, 1.016], [6.081, 0.363, 9.187], [8.669, 1.466, 6.224], [1.969, 9.834, 9.7], [2.848, 2.573, 4.241], [9.651, 4.541, 1.497], [10.578, 0.22, 2.988], [3.52, 4.521, 8.55], [2.434, 8.538, 3.852], [2.838, 6.892, 0.267], [7.78, 9.692, 1.033], [9.101, 6.489, 8.365], [6.666, 8.693, 6.715], [1.686, 5.499, 2.973], [7.454, 3.792, 9.001], [9.615, 1.379, 10.406], [0.119, 4.507, 6.1], [10.142, 7.636, 0.819], [9.508, 9.816, 8.322], [0.373, 4.294, 9.415], [7.577, 6.069, 4.972]], "O": [[7.548, 2.741, 7.299], [1.97, 5.449, 9.768], [6.13, 9.382, 10.605], [0.063, 1.323, 1.278], [1.462, 3.782, 7.727], [8.406, 0.94, 1.565], [10.302, 2.582, 6.064], [7.861, 10.35, 7.12], [5.721, 4.648, 0.936], [6.772, 5.777, 3.135], [7.202, 8.071, 4.707], [3.105, 6.221, 7.308], [5.107, 7.408, 6.381], [3.549, 2.57, 2.127], [8.013, 7.668, 0.928], [9.438, 4.415, 8.114], [5.533, 4.089, 8.34], [2.478, 0.414, 8.19], [5.536, 10.007, 5.46], [4.821, 0.818, 10.619], [10.054, 5.781, 10.503], [7.574, 5.714, 9.51], [9.761, 1.188, 8.065], [8.581, 3.468, 2.783], [6.447, 10.002, 2.462], [10.387, 6.206, 2.37], [2.004, 7.398, 2.2], [3.379, 3.162, 10.181], [1.534, 1.471, 3.164], [3.789, 3.94, 6.462], [9.158, 3.395, 10.51], [2.329, 8.411, 8.277], [2.174, 1.448, 5.86], [3.659, 8.704, 10.316], [5.179, 1.436, 7.624], [6.381, 7.875, 8.588], [2.896, 9.182, 5.742], [4.963, 9.73, 7.911], [6.714, 2.27, 10.047], [6.072, 4.957, 5.66], [9.07, 0.765, 4.221], [8.116, 10.691, 9.856], [4.469, 7.138, 3.874], [0.737, 9.45, 3.889], [1.387, 4.115, 4.527], [3.865, 4.654, 3.806], [9.792, 9.432, 1.701], [7.132, 2.182, 4.967], [6.049, 2.178, 2.311], [0.774, 2.368, 9.834], [9.32, 5.199, 5.049], [0.179, 6.259, 7.306], [8.072, 7.085, 6.795], [10.662, 9.173, 6.938], [4.952, 7.271, 1.346], [9.388, 8.132, 9.454], [2.49, 0.174, 0.656], [3.146, 5.333, 1.565], [4.391, 6.255, 9.6], [2.004, 6.679, 4.812], [0.063, 10.428, 9.803], [3.841, 9.641, 2.966], [0.81, 3.956, 1.621], [4.506, 1.77, 5.078], [1.158, 8.059, 10.621]], "Sc": [[6.371, 7.109, 10.419], [1.384, 7.822, 6.684], [4.448, 9.907, 1.037], [1.085, 1.734, 7.528]], "Ta": [[7.653, 1.909, 3.104], [5.024, 5.668, 2.406]]}}, "run_times": ["melt and quench on the learned potential PET-MAD-S 1.6 (with VASP's single points, to correct its pressure), 6 runs (98 to 104 atoms): 6,521 to 13,889 s each on 4 vCPUs (AMD EPYC).", "r²SCAN+rVV10 relaxation in VASP, 6 runs (98 to 104 atoms): 309 to 1,359 s each on 16 vCPUs (AMD EPYC, Intel Xeon).", "r²SCAN response to a field in VASP, 4 runs (98 to 104 atoms): 1,130 to 2,199 s each on 16 vCPUs (AMD EPYC).", "r²SCAN+rVV10 force constants in VASP, 4 runs (98 to 104 atoms): 364 to 1,243 s each on 16 vCPUs (AMD EPYC).", "r²SCAN+rVV10 elastic constants in VASP, 5 runs (98 to 104 atoms): 1,019 to 3,002 s each on 16 vCPUs (AMD EPYC, Intel Xeon).", "HSE06 levels in VASP, 4 runs (98 to 104 atoms): 345 to 576 s each on 16 vCPUs (AMD EPYC, Intel Xeon).", "r²SCAN optical spectrum in VASP, 4 runs (98 to 104 atoms): 487 to 1,086 s each on 16 vCPUs (AMD EPYC, Intel Xeon).", "r²SCAN+rVV10 elastic constants in VASP, with no result: 839 s on 16 vCPUs (AMD EPYC)."]}